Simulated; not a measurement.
{"formula": "Y2Th", "space_group": "R-3m", "property": "Bader charges", "method": {"name": "r²SCAN, with Bader's analysis of the density", "program": "our DFT code", "known_error": "In our tests on over 100 crystals, our DFT code's and VASP's mean charges of an element differed by 0.01 e in the median, and by about 0.3 e at most, in perchlorates, where our DFT code's match a calculation with all the electrons."}, "notes": ["A Bader charge is not an oxidation state: in a salt it's usually smaller, and in an alloy it also counts how the atoms share the space.", "Our own script averages the atoms' charges, and gives any maximum of the density on a bond between two like atoms of a non-metal or metalloid to those atoms.", "Electrons between the atoms, as in an electride, count as an atom's unless the density has a maximum there.", "The values leave out spin–orbit coupling."], "structure": {"cell": {"a": 3.62, "c": 25.75}, "sites": [["Y", "6c", 0, 0, 0.2243], ["Th", "3a", 0, 0, 0]], "relaxed_in": "r²SCAN", "starting_structure": "a calculated one, made by putting other elements into a structure from the Materials Project or the Crystallography Open Database and relaxing it with the learned potential PET-OMat"}, "values": {"mean_charges_e": {"Y": 0.55, "Th": -1.1}, "mean_basin_volumes_Å3": {"Y": 26.9, "Th": 43.5}}, "ground_state": {"method": "r²SCAN", "program": "our DFT code", "energy_above_hull_meV_per_atom": 8, "magnetic_order": "none"}, "run_times": {"this_property": ["Our DFT code, r²SCAN single point with Bader charges (3 atoms, 2,700 k-points): 28 s on 4 vCPUs (Intel Xeon)."]}}